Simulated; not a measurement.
{"formula": "Al4Cr2O9", "space_group": "P-3c1", "property": "lattice thermal conductivity", "of": {"temperature_K": 300}, "method": {"name": "the phonons' Boltzmann equation with three-phonon, four-phonon and isotope scattering but none by spins, and wave-like tunnelling between branches, on forces from r²SCAN+U", "program": "The DFT code, phono3py 4.13 and FourPhonon 1.3, with our own scripts for the force constants", "known_error": "In our test of r²SCAN near 300 K on 44 crystals that are bonded in three dimensions, it lay typically 13% above single crystals' measured values and 50% above polycrystals', and one in ten was off by a factor of 2. None of those was a metal or a magnet, or held hydrogen."}, "notes": ["The conductivity is a mean over directions, for the perfect lattice as it is at 0 K, whether or not that survives to this temperature.", "The force constants were fitted to the forces in 24 randomly displaced supercells, with Born charges found by perturbation theory with PBEsol+U, on the crystal as relaxed in that, with a U of 2.8 eV on Cr.", "The strongest bonds set the cubic forces' share, which says little of a loosely held atom.", "The carriers' medians are weighted by the heat that each mode carries, and that of the free path needn't be the product of the other two. These medians follow whichever modes still carry the heat, so more scattering can raise them.", "Branches are counted from the lowest at each wavevector.", "The phonons' mesh has 147 wavevectors, and a listed mode's share of the heat is that of all its equivalent wavevectors together. The modes nearest Γ also stand for the longer waves that the mesh misses, so their shares, and those of the lowest frequencies, depend on the mesh.", "Tunnelling between branches is in the conductivity, and is left out of the shares of the heat and of the medians.", "The crystal is taken as perfectly ordered, and any mixing of its elements on one kind of site, as in a solid solution, would usually lower the conductivity, and greatly if their masses differ widely.", "An element's sites are numbered in the order in which the structure lists them.", "The heat capacity and the diffusivity too are the vibrations' alone.", "Wavevectors q are in the reciprocal axes of the conventional cell.", "The remaining notes are on the crystal's structure and ground state.", "In our tests on oxides, the gap in r²SCAN with a U missed measured ones by 0.5 eV on average, and was about as often too wide as too narrow.", "r²SCAN+U can choose the wrong magnetic order, or give one to a crystal that really has none."], "values": {"conductivity_W_per_m_K": 28, "conductivity_by_axis_W_per_m_K": {"a": 28, "b": 28, "c": 28}, "isotopically_pure_conductivity_W_per_m_K": 28, "conductivity_in_100_nm_grains_W_per_m_K": 14, "conductivity_by_axis_within_one_100_nm_grain_W_per_m_K": {"a": 15, "b": 15, "c": 13}, "frequency_below_which_heat_is_carried_in_100_nm_grains_cm-1": {"50%": 163, "90%": 352}, "percent_of_heat_by_the_lowest_three_branches_in_100_nm_grains": 45, "lattice_thermal_diffusivity_mm2_per_s": 9.1, "isochoric_heat_capacity_MJ_per_m3_K": 3.06, "heat_carriers": {"median_free_path_nm": 84, "median_speed_km_per_s": 5.6, "median_lifetime_ps": 14, "percent_of_heat_capacity_that_carries_half_the_heat": 0.63}, "frequency_below_which_heat_is_carried_cm-1": {"50%": 119, "90%": 257}, "percent_of_heat_by_frequency_cm-1": {"0 to 100": 37, "100 to 150": 30, "150 to 200": 14, "200 to 250": 8, "250 to 300": 2, "300 to 350": 3, "350 to 400": 2, "over 400": 3}, "percent_of_heat_by_branch": {"1": 18, "2": 24, "3": 21, "4": 8, "5": 8, "6": 4, "7 to 90": 17}, "modes_that_carry_the_most_heat": [{"branch": 3, "at": "q = (1/7, 0, 0)", "equivalent_wavevectors": 6, "frequency_cm-1": 114, "speed_km_per_s": 9.8, "lifetime_ps": 20, "percent_of_heat": 8.3}, {"branch": 3, "at": "q = (0, 0, 1/3)", "equivalent_wavevectors": 2, "frequency_cm-1": 84, "speed_km_per_s": 9.7, "lifetime_ps": 68, "percent_of_heat": 7.8}, {"branch": 1, "at": "q = (0, 1/7, 1/3)", "equivalent_wavevectors": 6, "frequency_cm-1": 83, "speed_km_per_s": 5.6, "lifetime_ps": 60, "percent_of_heat": 7.1}, {"branch": 2, "at": "q = (1/7, 0, 0)", "equivalent_wavevectors": 6, "frequency_cm-1": 66, "speed_km_per_s": 5.8, "lifetime_ps": 40, "percent_of_heat": 6.1}, {"branch": 2, "at": "q = (1/7, 0, 1/3)", "equivalent_wavevectors": 6, "frequency_cm-1": 82, "speed_km_per_s": 5.6, "lifetime_ps": 37, "percent_of_heat": 4.2}, {"branch": 2, "at": "q = (0, 1/7, 1/3)", "equivalent_wavevectors": 6, "frequency_cm-1": 84, "speed_km_per_s": 5.8, "lifetime_ps": 32, "percent_of_heat": 4.0}, {"branch": 5, "at": "q = (1/7, 0, 1/3)", "equivalent_wavevectors": 6, "frequency_cm-1": 141, "speed_km_per_s": 9.4, "lifetime_ps": 11, "percent_of_heat": 3.6}, {"branch": 1, "at": "q = (1/7, 0, 0)", "equivalent_wavevectors": 6, "frequency_cm-1": 66, "speed_km_per_s": 5.7, "lifetime_ps": 20, "percent_of_heat": 3.0}], "heat_capacity_weighted_anharmonic_linewidth_percent_of_frequency": 0.66, "cubic_forces_at_classical_thermal_displacements_percent_of_harmonic": 11, "four_phonon_percent_of_heat_carrying_phonons_scattering": 2, "tunnelling_percent_of_conductivity": 3}, "structure": {"cell": {"a": 4.843, "c": 13.16}, "sites": [["Al", "4d", "1/3", "2/3", 0.019], ["Al", "4d", "1/3", "2/3", 0.3176], ["Cr", "4c", 0, 0, 0.1505], ["O", "6f", 0.3191, 0, 0.25], ["O", "12g", 0.0279, 0.3724, 0.9179]], "relaxed_in": "r²SCAN+U (U = 1 eV on Cr)", "starting_structure": "a calculated one from the Alexandria database"}, "ground_state": {"method": "r²SCAN+U", "program": "dft", "energy_above_hull_meV_per_atom": 16, "magnetic_order": "antiferromagnetic"}, "notes_on_the_results": {"notes": ["The forces are those of the antiferromagnetic state that was calculated, at 0 K. Its spins then have less symmetry than the crystal, so the fit averages the force constants over their domains, and misses the harmonic forces by 0.5%. Heat that the spins carry is left out, and so is their scattering of phonons. That scattering would lower the lattice's part, above all where the spins are disordered. In our test at 300 K, MnF₂, MnO and MnTe, and NiO and Fe₂O₃ with a U, came out at 0.7 to 1.4 times their measured conductivities, but Cr₂O₃ at 3.4 times.", "The conductivity would be 2% higher without four-phonon scattering, and unchanged in the relaxation-time approximation.", "Our own correction for the longest sound waves, which phono3py's mesh samples poorly, gives 19% of the conductivity.", "The grains' walls are taken to scatter every phonon. The conductivity in grains includes 0.72 W/(m K) of tunnelling, which was calculated again with the walls' scattering added to the modes' widths. The values by axis within one grain include tunnelling.", "By the fitted force constants, the lowest optical mode at Γ is 138 cm⁻¹, moving the atoms mostly perpendicular to c, with 37% of its kinetic energy on Cr, 35% on O (22% on O1 and 13% on O2) and 28% on Al (27% on Al2); and the lowest mode of the waves that double the cell, at A, is 74 cm⁻¹, moving the atoms mostly perpendicular to c, with 39% of its kinetic energy on O (26% on O2 and 13% on O1), 31% on Al (16% on Al2 and 15% on Al1) and 30% on Cr. A mode can be low because its atoms are heavy, so these shares needn't show which atom is held most loosely.", "A separate calculation of its harmonic spectrum, by frozen waves, found no imaginary mode at its own wavevectors."]}, "run_times": {"this_property": ["Drawing of randomly displaced supercells: 5 s on 4 vCPUs (Intel Xeon).", "r²SCAN+U single point, 28 runs (spin-polarised): from 31 s (180 atoms, 2 k-points) to 2.4 min (300 atoms, 4 k-points) on 16 vCPUs (AMD EPYC), summing to 33 min.", "PBEsol+U single point, 2 runs (60 atoms, spin-polarised): 13 s (24 k-points) and 22 s (72 k-points) on 16 vCPUs (AMD EPYC).", "PBEsol+U relaxation (60 atoms, 24 k-points, spin-polarised, 5 steps): 17 s on 16 vCPUs (AMD EPYC).", "PBEsol+U single point with band energies, 2 runs (60 atoms, 72 k-points, spin-polarised): 50 s (bands at 49 k-points) and 59 s (bands at 74 k-points) on 16 vCPUs (AMD EPYC).", "PBEsol+U DFPT permittivity and Born charges with their ground state (60 atoms, 24 k-points, further k-points of its own for the field's response, spin-polarised): 67 s on 16 vCPUs (AMD EPYC).", "phono3py and FourPhonon, phonon Boltzmann transport with three-phonon scattering and randomly sampled four-phonon processes, after a fit of force constants to given forces (30 atoms, 147 three-phonon q-points): 3.9 min on 16 vCPUs (AMD EPYC).", "Together these used 11 vCPU-hours."]}}